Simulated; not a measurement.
{"formula": "K4ZnU3N8", "space_group": "R-3m", "property": "orbital make-up of the electronic states", "method": {"name": "r²SCAN, with Löwdin's projections of the states", "program": "our DFT code", "known_error": "In our tests on 61 crystals, our DFT code and VASP agreed within 0.05 eV on a centre and 1 point on a share nine times in ten, but another choice of orbitals often changes a share by 10 to 60% of itself, and typically moves a centre by 0.1 eV, or by 0.3 for an early metal's d and 0.7 for a metal's p."}, "notes": ["Our DFT code projects the states on free atoms' orbitals, made orthogonal by Löwdin's method, and our own script averages over energy, so counts and shares are approximate.", "A shell's centre is the mean energy of the middle 80% of its filled states, over all its element's atoms, and its marks are the means around their 10% and 90% points. Its count includes its share of the bonds, so a formally empty shell has one too.", "What a shell has below the lowest energy that is counted, as in the 2s bands of N, O and F, is left out, so its count can be short.", "In our tests against measurement (in arXiv:1505.05245 and arXiv:2007.11150), r²SCAN put the d states of Zn and Cd 1.6 to 3.2 eV too high.", "Energies are from the valence-band top, and states are counted down to −12 eV, or −17 for K 3p and Zn 3d. A shell may have gaps between its marks, so its centre is a mean and needn't be a level. Weight in a distant band can pull a mark far out, and the centre too.", "In reality the 5f states of U are much changed by spin–orbit coupling and by correlation, which are left out, so their figures are only a rough guide.", "The shares of the highest filled and the lowest empty state are means over any states that are degenerate with them. Those within 0.3 eV can differ, since a flatter band nearby can outweigh that state.", "The rest of the states lies in shells that aren't named, such as most elements' outer s, or in no orbital, as between the atoms. Most metals' empty p shells aren't projected on, so their neighbours' counts and shares take in part of that weight.", "The d shell of U is wide enough to take in part of the neighbours' states, so its weight in the filled states can be too high.", "The remaining notes are on the crystal's structure and ground state.", "In our tests against measurement, r²SCAN bound U₂N₃ too strongly, by 0.12 to 0.15 eV per atom, though it had UN's formation energy right.", "The gap in r²SCAN is typically 20 to 30% too narrow, by our tests.", "With spin–orbit coupling a gap in r²SCAN is usually too narrow, so it needn't be nearer the real one than the gap without."], "structure": {"cell": {"a": 6.895, "c": 18.954}, "sites": [["K", "3a", 0, 0, 0], ["K", "9e", 0.5, 0, 0], ["Zn", "3b", 0, 0, 0.5], ["U", "9d", 0.5, 0, 0.5], ["N", "6c", 0, 0, 0.2219], ["N", "18h", 0.1526, 0.8474, 0.112]], "relaxed_in": "r²SCAN", "starting_structure": "a calculated one from the Alexandria database"}, "values": {"filled_shells": {"K 3p": {"electrons_per_atom": 6.0, "centre_eV": -14.14, "lower_mark_eV": -14.7, "upper_mark_eV": -13.4}, "Zn 3d": {"electrons_per_atom": 10.0, "centre_eV": -5.96, "lower_mark_eV": -6.0, "upper_mark_eV": -5.8}, "U 6d": {"electrons_per_atom": 2.0, "centre_eV": -2.87, "lower_mark_eV": -6.3, "upper_mark_eV": -1.0}, "U 5f": {"electrons_per_atom": 2.6, "centre_eV": -1.47, "lower_mark_eV": -3.6, "upper_mark_eV": -0.5}, "N 2p": {"electrons_per_atom": 3.9, "centre_eV": -1.94, "lower_mark_eV": -3.6, "upper_mark_eV": -0.5}}, "shares_within_0.3_eV_of_the_valence_band_top_percent": {"N 2p": 71, "U 5f": 18, "U 6d": 3, "Zn 3d": 2, "the rest": 6}, "shares_within_0.3_eV_of_the_conduction_band_bottom_percent": {"U 5f": 94, "N 2p": 2, "the rest": 3}, "shares_of_the_highest_filled_state_percent": {"N 2p": 70, "U 5f": 22, "Zn 3d": 2, "the rest": 5}, "shares_of_the_lowest_empty_state_percent": {"U 5f": 94, "N 2p": 1, "the rest": 5}}, "ground_state": {"method": "r²SCAN", "program": "our DFT code", "energy_above_hull_meV_per_atom": 69, "magnetic_order": "none"}, "notes_on_the_results": {"notes": ["The highest energy at which K 3p holds most of the states is −13.48 eV, with no empty range between that and the next filled states."]}, "run_times": {"this_property": ["Our DFT code, r²SCAN single point with density of states (16 atoms, 5×5×5 k-mesh, 10×10×10 k-mesh for the density of states): 25 s on 16 vCPUs (Intel Xeon)."]}}